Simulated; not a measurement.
{"formula": "Cu2PSe4", "space_group": "I-42m", "property": "surface energy and work function", "of": {"face": "(1 0 1)", "termination": "Se, with Cu at 0.53 Å beneath it as cut"}, "method": {"name": "r²SCAN on a slab", "program": "dft", "known_error": "In our r²SCAN tests, work functions were 0.2 eV too low on average and up to 0.7 (37 faces of 16 crystals), and five elements' mean surface energies within 21% of measurement; compounds' are untested."}, "notes": ["The surface stress is rough: in our test on one face of a metal, it went from 0.8 to 1.9 N/m with the mesh and the thickness.", "The cut breaks 6.2 Cu–Se (2.38 Å) bonds per nm², for the two new faces together.", "The slab is bare and stoichiometric. A learned potential (PET-OMat) chose its cut and starting positions, from which r²SCAN relaxed it. A reconstruction may have been missed, and no other thickness was tried."], "caution": "Some of these results are doubtful; see the notes after them.", "values": {"surface_energy_J_per_m2": 0.27, "work_function_eV": 5.49, "tensile_surface_stress_averaged_over_directions_N_per_m": -0.1, "outer_atoms_move_out_from_slab_middle_A": {"Se": 0.09}}, "structure": {"cell": {"a": 5.674, "c": 9.788}, "sites": [["Cu", "4d", 0, 0.5, 0.25], ["P", "2a", 0, 0, 0], ["Se", "8i", 0.2382, 0.2382, 0.1196]], "relaxed_in": "r²SCAN", "starting_structure": "a calculated one from the Open Quantum Materials Database", "slab": {"atoms": 21, "thickness_A": 14.7, "surface_cell": {"a": 5.67, "b": 6.33, "gamma": 116.6}}}, "ground_state": {"method": "r²SCAN", "program": "dft", "energy_above_hull_meV_per_atom": 0, "magnetic_order": "none"}, "notes_on_the_results": {"notes": ["The atoms of so soft a crystal can stay where the learned potential left them, with forces under the limit, so the outer atoms' moves are unsure."]}, "run_times": {"this_property": ["The learned potential PET-OMat, first guess at the structure, which DFT may not use (7 atoms): 9 s on 4 vCPUs (AMD EPYC).", "The learned potential PET-OMat, screening and relaxations of candidate slabs, 3 runs (at most 112 atoms): from 33 s (1 face) to 3.4 min (12 faces) on 16 vCPUs (AMD EPYC), summing to 4.7 min.", "r²SCAN relaxation in a fixed cell, 3 runs (cell with vacuum): from 4.4 min (28 atoms, 28 k-points, 5 steps) to 19 min (42 atoms, 28 k-points, 6 steps) on 16 vCPUs, summing to 30 min.", "r²SCAN single point, 5 runs: from 35 s (7 atoms, 1,380 k-points) to 3.0 min (42 atoms, 50 k-points, cell with vacuum) on 16 vCPUs, summing to 8.2 min.", "r²SCAN single point (7 atoms, 1,400 k-points): 70 s on 4 vCPUs (AMD EPYC).", "Together these used 11 vCPU-hours.", "These runs were for 3 cuts of its faces together."]}}